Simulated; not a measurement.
{"title": "Mo dissolved in NiSi", "series": ["Guests in NiSi, between the sites", "Guests in NiSi, on the Ni site", "Guests in NiSi, on the Si site", "Mo in silicides, between the sites", "Mo in silicides, on a metal's site", "Mo in silicides, on a non-metal's site"], "method": "Plane-wave PAW DFT in our DFT code, in a neutral periodic cell of the ideal crystal, of fixed size, at 0 K, with no zero-point energy or spin–orbit coupling. The learned potential PET-MAD-S 1.6 proposed starting structures, and gives none of the values. r²SCAN relaxed them with quicker settings: a 2×2×2 k-mesh, a smearing of 0.2 eV, coarser grids, larger cores for a host's late metals, and plane waves that fade out around 390 eV. r²SCAN's energies are single points at those structures, on a 6×6×6 mesh (interpolated from a coarser one) with that cutoff at 510 eV and a search for lower electronic and magnetic states, and are extrapolated from a smearing of 0.1 eV to none. PBEsol, RPBE and optB86b-vdW gave single points on the coarse mesh, with spin only where r²SCAN has moments and with those structures stretched to each one's own lattice, and take r²SCAN's correction for the mesh.", "definitions": "A solution energy is that of putting one guest atom in the crystal, and is positive where that costs energy. The guest comes from body-centred cubic Mo. A removed host atom goes to a reservoir at either of two limits. Each is where the host meets that pure element (face-centred cubic Ni; diamond-cubic Si) or, if that comes first, where the other element's vacancies cost nothing. Each method has its own limits, which are named as in r²SCAN. These are outer bounds, which ignore antisites, the host's other compounds and any that the guest would form. A relaxation volume is by how much the defect would swell the crystal at a fixed shape (which the bulk modulus also assumes), from the cell's pressure. The strain energy is roughly what that swelling would take off the solution energy, and hasn't been taken off. A route's highest saddle includes the making of any vacancy, and so is its activation energy in equilibrium, along its easiest direction. Routes and sites that aren't listed aren't compared, and may be lower.", "known_errors": "These solution energies haven't been checked against measurements. Interstitials' barriers in compounds haven't been checked against measurements. In compounds, activation energies were on average 51% off the measured ones, and 9 of 10 were too high. That misses our mark for the values. In tests, a final mesh 1.6 times as dense moved 9 solution energies by 0.03 eV on average (0.9% of their size, and 0.06 eV at most). Cells of twice the size moved 15 solution energies by 0.05 eV on average (1.4% of their size, and 0.19 eV at most). VASP in our DFT code's place moved 9 solution energies by 0.01 eV on average (0.3% of their size, and 0.03 eV at most).", "host": {"name": "NiSi", "structure": "MnP type", "space_group": "Pnma (62)", "r²SCAN lattice constants, Å": [5.113, 3.343, 5.57], "r²SCAN bulk modulus, GPa": 182, "supercell": "96 sites, at least 11.14 Å from their images", "formation energy, eV per atom": {"r²SCAN": -0.47, "PBEsol": -0.59, "RPBE": -0.46, "optB86b-vdW": -0.49}, "r²SCAN mean Bader charges, e": {"Ni": -0.53, "Si": 0.53}, "r²SCAN chemical potentials, in eV from the pure elements'": {"Ni-rich": {"Ni": 0.0, "Si": -0.95}, "Si-rich": {"Ni": -0.95, "Si": 0.0}}}, "sites": {"on the Ni site": {"solution energy, eV": {"against pure Ni": {"r²SCAN": 1.51, "PBEsol": 1.62, "RPBE": 1.3, "optB86b-vdW": 1.45}, "Ni-rich": {"r²SCAN": 1.51, "PBEsol": 1.62, "RPBE": 1.3, "optB86b-vdW": 1.45}, "Si-rich": {"r²SCAN": 0.57, "PBEsol": 0.44, "RPBE": 0.37, "optB86b-vdW": 0.46}}, "agreement": "r²SCAN, PBEsol, RPBE and optB86b-vdW put its value against pure Ni from 1.30 to 1.62 eV, a spread of 21% of r²SCAN's value.", "in r²SCAN": {"guest's nearest atoms' distances, Å": {"Si": [2.35, 2.45, 2.45, 2.45, 2.45, 2.49], "Ni": [2.7, 2.7, 2.7, 2.78]}, "guest's Bader charge, e": 0.15, "guest's Bader volume, Å³": 14.5, "guest's moment, μB": 0.0, "relaxation volume, Å³": 8.1, "those distances in the perfect crystal, Å": {"Si": [2.26, 2.31, 2.31, 2.36, 2.39, 2.39], "Ni": [2.65, 2.65, 2.69, 2.69]}, "guest's distance from the site, Å": 0.16, "largest move of a host atom, Å": 0.15, "strain energy of the fixed cell, eV": 0.03, "atoms around the guest (x y z from it, Å)": "Si 1.82 0.00 1.49; Si -1.64 -1.75 0.48; Si 1.04 1.63 -1.50; Si -1.64 1.75 0.48; Si 1.04 -1.64 -1.50; Si -0.83 0.00 -2.35; Ni 0.13 1.77 2.03; Ni -2.58 0.00 -0.80; Ni 0.13 -1.78 2.03; Ni 2.66 0.00 -0.78; Ni 0.06 3.23 -0.17; Ni 0.06 -3.23 -0.17; Si -0.81 0.00 3.14"}}, "on the Si site": {"solution energy, eV": {"against pure Si": {"r²SCAN": 2.89, "PBEsol": 3.0, "RPBE": 2.71, "optB86b-vdW": 2.8}, "Ni-rich": {"r²SCAN": 1.95, "PBEsol": 1.82, "RPBE": 1.78, "optB86b-vdW": 1.82}, "Si-rich": {"r²SCAN": 2.89, "PBEsol": 3.0, "RPBE": 2.71, "optB86b-vdW": 2.8}}, "agreement": "r²SCAN, PBEsol, RPBE and optB86b-vdW put its value against pure Si from 2.71 to 3.00 eV, a spread of 10% of r²SCAN's value.", "in r²SCAN": {"guest's nearest atoms' distances, Å": {"Ni": [2.39, 2.39, 2.56, 2.57, 2.57, 2.58, 3.05], "Si": [2.64, 2.65, 2.81, 3.02, 3.06, 3.08]}, "guest's Bader charge, e": 0.73, "guest's Bader volume, Å³": 14.0, "guest's moment, μB": 0.9, "relaxation volume, Å³": 4.3, "those distances in the perfect crystal, Å": {"Ni": [2.26, 2.31, 2.31, 2.36, 2.39, 2.39], "Si": [2.65, 2.65]}, "guest's distance from the site, Å": 0.36, "largest move of a host atom, Å": 0.33, "strain energy of the fixed cell, eV": 0.01, "atoms around the guest (x y z from it, Å)": "Ni 0.89 -1.96 -1.04; Ni 0.89 1.96 -1.04; Ni -1.85 -1.76 -0.23; Ni -1.85 0.01 1.78; Ni -1.84 1.78 -0.24; Ni 0.68 0.01 2.49; Si 1.61 -1.69 1.23; Si 1.61 1.71 1.23; Si 2.38 0.01 -1.49; Si -2.65 0.01 -1.44; Ni 0.67 0.01 -2.98; Si -0.88 -1.69 -2.40; Si -0.89 1.71 -2.41; Si -0.20 -3.34 0.37; Si -0.20 3.36 0.37"}}, "added, as an interstitial": {"solution energy, eV": {"r²SCAN": 2.12, "PBEsol": 2.19, "RPBE": 1.82, "optB86b-vdW": 2.0}, "agreement": "r²SCAN, PBEsol, RPBE and optB86b-vdW put it from 1.82 to 2.19 eV, a spread of 17% of r²SCAN's value.", "in r²SCAN": {"form": "The guest is on a site of Ni, 0.2 Å from its centre. An atom of Ni (3.2 Å from the guest) lies off the sites, 2.13 Å from an atom of Si.", "guest's nearest atoms' distances, Å": {"Si": [2.38, 2.46, 2.46, 2.46, 2.46, 2.5, 3.04], "Ni": [2.74, 2.74, 2.74, 2.83]}, "guest's Bader charge, e": 0.16, "guest's Bader volume, Å³": 14.6, "guest's moment, μB": 0.0, "relaxation volume, Å³": 20.2, "atoms around the guest (x y z from it, Å)": "Si -2.05 0.00 1.21; Si 1.67 1.75 0.43; Si 1.67 -1.75 0.43; Si -1.01 1.64 -1.54; Si -1.01 -1.64 -1.54; Si 0.83 0.00 -2.36; Ni -0.06 1.93 1.94; Ni 2.61 0.00 -0.83; Ni -0.06 -1.93 1.94; Ni -2.67 0.00 -0.92; Si 1.13 0.00 2.83; Ni -0.99 0.00 3.05; Ni -0.04 3.24 -0.24; Ni -0.03 -3.24 -0.24", "strain energy of the fixed cell, eV": 0.2}}}, "compared": {"Ni-rich": {"lowest of these sites": {"r²SCAN": "Ni site", "PBEsol": "Ni site", "RPBE": "Ni site", "optB86b-vdW": "Ni site"}, "each route's highest saddle over the guest on its lowest site, eV": {"as an interstitial": {"r²SCAN": 3.69, "PBEsol": 3.56, "RPBE": 3.43, "optB86b-vdW": 3.58}, "by Ni vacancies": {"r²SCAN": 3.97, "PBEsol": 3.95, "RPBE": 3.74, "optB86b-vdW": 3.75}}, "lowest of these routes": {"r²SCAN": "as an interstitial", "PBEsol": "as an interstitial", "RPBE": "as an interstitial", "optB86b-vdW": "as an interstitial"}}, "Si-rich": {"lowest of these sites": {"r²SCAN": "Ni site", "PBEsol": "Ni site", "RPBE": "Ni site", "optB86b-vdW": "Ni site"}, "each route's highest saddle over the guest on its lowest site, eV": {"as an interstitial": {"r²SCAN": 4.63, "PBEsol": 4.74, "RPBE": 4.36, "optB86b-vdW": 4.56}, "by Ni vacancies": {"r²SCAN": 3.02, "PBEsol": 2.77, "RPBE": 2.82, "optB86b-vdW": 2.77}}, "lowest of these routes": {"r²SCAN": "by Ni vacancies", "PBEsol": "by Ni vacancies", "RPBE": "by Ni vacancies", "optB86b-vdW": "by Ni vacancies"}}}, "run_times": ["r²SCAN relaxation of the perfect supercell, in our DFT code (96 atoms): 26 s on 16 vCPUs (AMD EPYC).", "r²SCAN single points at the full cutoff, on the fine mesh with a search for lower electronic states, and on the coarse mesh, in our DFT code, 13 runs (96 to 97 atoms): 640 to 1,428 s each on 16 vCPUs (AMD EPYC, Intel Xeon).", "single points in PBEsol, RPBE, optB86b-vdW, in our DFT code, 4 runs (96 to 97 atoms): 66 to 1,173 s each on 8 vCPUs (AMD EPYC, Intel Xeon).", "relaxations of a reference crystal or molecule in each functional, in our DFT code, 8 runs (1 to 8 atoms): 6 to 66 s each on 8 vCPUs (AMD EPYC).", "a search for single sites' forms with the learned potential PET-MAD-S 1.6, which only proposes structures, 2 runs (96 atoms): 83 to 88 s each on 4 vCPUs (AMD EPYC).", "r²SCAN relaxations of one site, in our DFT code, 2 runs (96 atoms): 95 to 199 s each on 8 vCPUs (AMD EPYC).", "a search for forms and paths with the learned potential PET-MAD-S 1.6, which only proposes structures, 2 runs (97 atoms): 2,568 to 2,715 s each on 8 vCPUs (AMD EPYC).", "a stretch of the search for the lowest path, which is many r²SCAN relaxations and elastic bands, in our DFT code, 11 runs (97 atoms): 302 to 3,265 s each on 16 vCPUs (AMD EPYC, Intel Xeon)."]}